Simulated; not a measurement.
{"formula": "Ca2V(PO4)(P2O7)", "space_group": "P2_1/c", "property": "band gap", "method": {"name": "HSE06, without phonons or spin–orbit coupling", "program": "dft", "known_error": "In our tests on seven magnetic oxides of Ti or V, HSE06's gap was 0.9 to 2.2 eV wider than the measured one."}, "notes": ["Excitations within a partly filled d shell can absorb light far below this gap.", "Coordinates of k are in the reciprocal axes of the conventional cell.", "The remaining notes are on the crystal's structure and ground state.", "r²SCAN+U can choose the wrong magnetic order, or give one to a crystal that really has none."], "caution": "The crystal's structure or ground state is in some doubt; see the notes after the results.", "structure": {"cell": {"a": 6.407, "b": 6.64, "c": 19.055, "beta": 99.13}, "sites": [["Ca", "4e", 0.1664, 0.1469, 0.0779], ["Ca", "4e", 0.1678, 0.0089, 0.7716], ["V", "4e", 0.446, 0.6457, 0.1225], ["P", "4e", 0.0716, 0.1573, 0.4112], ["P", "4e", 0.3156, 0.5085, 0.7264], ["P", "4e", 0.3292, 0.7031, 0.9509], ["O", "4e", 0.027, 0.1714, 0.9584], ["O", "4e", 0.1314, 0.558, 0.126], ["O", "4e", 0.1743, 0.6652, 0.7523], ["O", "4e", 0.1844, 0.1786, 0.2036], ["O", "4e", 0.1914, 0.5076, 0.9651], ["O", "4e", 0.1894, 0.6603, 0.4019], ["O", "4e", 0.226, 0.2082, 0.3603], ["O", "4e", 0.4093, 0.7206, 0.5256], ["O", "4e", 0.4057, 0.5785, 0.6586], ["O", "4e", 0.4811, 0.1272, 0.5829], ["O", "4e", 0.4844, 0.5381, 0.2193]], "relaxed_in": "r²SCAN+U (U = 1 eV on V)", "starting_structure": "a measured one from the Crystallography Open Database"}, "values": {"band_gap_eV": 3.44, "gap_type": "direct", "valence_top_at": "Γ", "conduction_bottom_at": "Γ", "least_direct_gap_eV": 3.44, "sizes_of_the_largest_moments_within_atomic_spheres_μB": {"V": 1.55}}, "ground_state": {"method": "r²SCAN+U", "program": "dft", "energy_above_hull_meV_per_atom": 0, "band_gap_eV": 1.79, "magnetic_order": "ferromagnetic", "kind_of_order_is_decided_in_this_method": false}, "notes_on_the_results": {"notes": ["Both edges belong to the majority spin.", "The valence bands are as high at the zone-boundary point k = (0, 0, 0.5), to within 0.01 eV.", "The remaining notes are on the crystal's structure and ground state.", "The magnetic order is undecided, since the lowest states are too close to rank with confidence."]}, "run_times": {"this_property": ["HSE06 single point with band energies (68 atoms, 12 k-points, bands at 6 k-points, spin-polarised): 3.0 min on 32 vCPUs (AMD EPYC)."]}}